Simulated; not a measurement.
{"formula": "KMnSb", "space_group": "P4/nmm", "property": "magnetic ordering temperature, exchange couplings and magnons", "method": {"name": "r²SCAN linear response, with a classical Monte Carlo", "program": "The DFT code and UppASD 6.0.2"}, "notes": ["These values belong to the calculated collinear order, which may well not be the real one, and another order would have others.", "The spins are turned slightly, with all the electrons free to relax, and the energy is mapped on E = −Σ J e·e over pairs of unit vectors, so a positive J favours parallel spins.", "The Curie–Weiss temperature is much rougher than an ordering temperature, and can have the wrong sign where couplings compete.", "A coupling's neighbours are the number of such pairs that an atom of its first site has, on average.", "With the same couplings, quantum spins S would have mean-field and Curie–Weiss temperatures (S + 1)/S times as large as these classical ones.", "The values leave out spin–orbit coupling.", "The remaining notes are on the crystal's structure and ground state.", "Without a U, the gap in r²SCAN+rVV10 of a compound with moments on an open d shell can be several times too narrow.", "With spin–orbit coupling a gap in r²SCAN+rVV10 is usually too narrow, so it needn't be nearer the real one than the gap without.", "r²SCAN+rVV10 can choose the wrong magnetic order, or give one to a crystal that really has none."], "caution": "Some of these results are doubtful; see the notes after them.", "values": {"neel_temperature_K": 212, "mean_field_temperature_K": 739, "curie_weiss_temperature_K": -1370, "model_keeps_the_order": true, "magnon_bandwidth_meV": 82, "fastest_magnon_speed_km_per_s": 25, "mean_spins_with_what_they_induce_μB": {"Mn": 4.71}, "chief_couplings": [{"pair": "Mn–Mn", "distance_Å": 3.27, "neighbours": 4, "spins": "opposed", "J_meV": -67.9}, {"pair": "Mn–Mn", "distance_Å": 4.63, "neighbours": 4, "spins": "parallel", "J_meV": -19.9}, {"pair": "Mn–Mn", "distance_Å": 7.31, "neighbours": 8, "spins": "opposed", "J_meV": 0.1}, {"pair": "Mn–Mn", "distance_Å": 10.42, "neighbours": 8, "spins": "parallel", "J_meV": -0.16}]}, "structure": {"origin_choice": 2, "cell": {"a": 4.626, "c": 8.114}, "sites": [["K", "2c", 0.25, 0.25, 0.3492], ["Mn", "2a", 0.75, 0.25, 0], ["Sb", "2c", 0.25, 0.25, 0.8073]], "relaxed_in": "r²SCAN+rVV10", "starting_structure": "a measured one from the Crystallography Open Database"}, "measured": ["The measured magnetic order is antiferromagnetic, in a pattern that keeps the crystal's unit cell, by neutron diffraction (Schucht et al., Zeitschrift für anorganische und allgemeine Chemie, 1999).", "A real order can be non-collinear, or repeat over a longer distance than any of the few arrangements that are calculated."], "ground_state": {"method": "r²SCAN+rVV10", "program": "dft", "energy_above_hull_meV_per_atom": 0, "magnetic_order": "antiferromagnetic"}, "notes_on_the_results": {"notes": ["In this calculation it is an insulator.", "All of one atom's couplings add up to: Mn +191 meV. In such a sum each counts as positive where it favours this order. The model fades them out between 7 and 14 Å, and each sum is of the faded ones, though the chief couplings are given whole. In the model, parallel spins lie 272 meV per spin above this order, with the structure held.", "This order isn't quite stable in the model, but cooling it in UppASD finds nothing that is lower by a thousandth of its energy.", "In one direction its order has next to no stiffness, since its layers or chains are hardly coupled or since couplings cancel, and a lone layer or chain of such spins never quite orders. So the Monte Carlo's figure is only an estimate: the temperature at which the order spreads across the finite sample that was simulated, or across one of its layers. Whether and where the real crystal orders would depend on its anisotropy and on quantum fluctuations, which are left out. Couplings that oppose this order cancel 30% of those that favour it. The Monte Carlo's figure is sensitive to errors in that share.", "The magnons are from linear spin-wave theory without anisotropy. The long waves' speed in the slowest direction couldn't be settled.", "The response is on a k-mesh of 128 points, with a smearing of 0.05 eV.", "For Cr, Mn, Fe and Ni, r²SCAN's couplings are usually too strong (judging by Alaei et al., arXiv:2504.15764). Classical spins order too low, which partly hides that in the temperature."]}, "run_times": {"this_property": ["r²SCAN single point (6 atoms, 96 k-points, spin-polarised, light settings): 10 s on 4 vCPUs (AMD EPYC).", "r²SCAN single point with exchange couplings (6 atoms, 128 k-points, spin-polarised): 5.7 min on 4 vCPUs (Intel Xeon).", "UppASD, classical Heisenberg Monte Carlo temperature scan with the model's ground state and spin waves (2 spins and 134 couplings per cell, supercells of some thousands of spins): 6.5 min on 2 vCPUs (AMD EPYC).", "Together these used 36 vCPU-minutes."]}}